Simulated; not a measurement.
{"formula": "MgMoNi14", "space_group": "P4/mmm", "property": "electric field gradients and quadrupole couplings", "method": {"name": "r²SCAN", "program": "our DFT code", "known_error": "In our tests on 74 crystals, none a known magnet or with a U, 83 quadrupole couplings lay typically 10% from the measured ones, but small ones can be far off, and in four salts with nearly degenerate d orbitals Fe's Mössbauer splittings were mostly 1.6 to 3 times too large."}, "notes": ["The gradients are for atoms at rest. Vzz is the tensor's principal value of largest size. A coupling is the size of eQVzz/h, for the isotope's tabulated quadrupole moment Q (Stone, IAEA, INDC(NDS)-0833, 2021). A site's number counts its element's sites in the structure's order.", "The gradients are those of the magnetic state, whose order, uneven filling of the orbitals or slight distortion can give a site a gradient or an asymmetry that the structure's symmetry forbids. Where it makes a site's atoms differ, the largest is given. An NQR line leaves out the hyperfine field of that order, which would split it.", "The remaining notes are on the crystal's structure and ground state.", "r²SCAN can give a metal moments that are too large, or that the real one lacks, and can choose the wrong order."], "caution": "Some of these results are doubtful; see the notes after them.", "structure": {"cell": {"a": 5.001, "c": 7.072}, "sites": [["Mg", "1a", 0, 0, 0], ["Mo", "1c", 0.5, 0.5, 0], ["Ni", "1b", 0, 0, 0.5], ["Ni", "1d", 0.5, 0.5, 0.5], ["Ni", "2e", 0, 0.5, 0.5], ["Ni", "2f", 0, 0.5, 0], ["Ni", "8r", 0.2523, 0.2523, 0.2586]], "relaxed_in": "r²SCAN", "starting_structure": "a calculated one from the Alexandria database"}, "values": {"sites": {"Mg": {"Vzz_1e21_V_per_m2": 0.05, "asymmetry": 0.0, "Vzz_axis": "along c", "isotope": "25Mg", "quadrupole_coupling_size_MHz": 0.251, "highest_NQR_line_MHz": 0.075}, "Mo": {"Vzz_1e21_V_per_m2": -0.43, "asymmetry": 0.0, "isotope": "95Mo", "quadrupole_coupling_size_MHz": 0.228, "highest_NQR_line_MHz": 0.068}, "Ni1": {"Vzz_1e21_V_per_m2": -2.29, "asymmetry": 0.0, "isotope": "61Ni", "quadrupole_coupling_size_MHz": 8.96, "highest_NQR_line_MHz": 4.48}, "Ni2": {"Vzz_1e21_V_per_m2": 2.91, "asymmetry": 0.0, "isotope": "61Ni", "quadrupole_coupling_size_MHz": 11.4, "highest_NQR_line_MHz": 5.69}, "Ni3": {"Vzz_1e21_V_per_m2": 1.28, "asymmetry": 0.98, "isotope": "61Ni", "quadrupole_coupling_size_MHz": 5.01, "highest_NQR_line_MHz": 2.88}, "Ni4": {"Vzz_1e21_V_per_m2": 2.43, "asymmetry": 0.66, "isotope": "61Ni", "quadrupole_coupling_size_MHz": 9.53, "highest_NQR_line_MHz": 5.09}, "Ni5": {"Vzz_1e21_V_per_m2": -0.38, "asymmetry": 0.38, "isotope": "61Ni", "quadrupole_coupling_size_MHz": 1.5, "highest_NQR_line_MHz": 0.768}}}, "ground_state": {"method": "r²SCAN", "program": "our DFT code", "energy_above_hull_meV_per_atom": 39, "magnetic_order": "ferromagnetic"}, "notes_on_the_results": {"notes": ["The gradient at Ni1, Ni2, Ni3, Ni4 and Ni5 is less sure than the known error says. In our repeats of gradients over 0.3 × 10²¹ V/m² that passed our other checks, our DFT code's and VASP's sizes differed by over a quarter at 17 of 48 sites of Ni and 12 of 44 of Ir, against 4% of all others.", "At Mo, Ni1, Ni2, Ni3, Ni4 and Ni5, a coarser mesh of k-points may change the gradient by up to a quarter, or by 0.04 × 10²¹ V/m² where it is small.", "Where the asymmetry is near 1, Vzz's sign and axis say little."]}, "run_times": {"this_property": ["Our DFT code, r²SCAN single point with electric field gradients, 2 runs (16 atoms, spin-polarised): 51 s (490 k-points) and 1.8 min (1,134 k-points) on 16 vCPUs (Intel Xeon)."]}}